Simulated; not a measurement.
{"formula": "NaLaUS4", "space_group": "Imma", "property": "relaxed structure and formation energy", "method": {"name": "r²SCAN+rVV10", "program": "dft", "known_error": "On compounds of Pa to Cm in our tests, with or without rVV10, it missed over 50 measured formation enthalpies by 0.07 to 0.08 eV per atom and 147 volumes by 2.2% on average. Its competing phases and elements may have used any of our builds. Put on one zero, their energies agreed within 0.13 meV per atom in nine of ten, but about one magnetic run in fifty ended in another state."}, "notes": ["A learned potential took the relaxation's first steps, and DFT finished it. No distortion of lower symmetry was looked for, except any that an order of spins or orbitals brings, so the crystal may be unstable against one.", "The values with spin–orbit coupling rest on a further run, with no atom moved and the spins started along c. All the others leave it out. With Pa to Cm we haven't tested the coupling's effect on the formation energy against measurement, and it can differ much between functionals and between programs.", "The hull is built from a list of measured and predicted phases of these elements, in the same method. Most of those were relaxed by a learned potential and then loosely by DFT, which in a few left the potential's cell as it was.", "In our tests the cohesive energies of Th to Cm missed by up to 1 eV per atom.", "A label such as S1 counts that element's sites, in the structure's order.", "The formation energy is relative to bcc Na, double hcp La, α-U and orthorhombic S₈.", "Our list of phases has no other structure of this formula, so none was compared.", "A partly filled 5f shell has several states in r²SCAN, and a calculation can end in one that is up to 0.1 eV per atom above the lowest, with another gap and another ranking of the magnetic orders.", "The moments on uranium are the spins alone, without the orbital moment, which opposes the spin and is usually as large or larger. The real moments on uranium, and their order, may be quite different, or they may vanish.", "Uranium has no stable isotope, so this crystal is radioactive.", "r²SCAN+rVV10 can choose the wrong magnetic order, or give one to a crystal that really has none."], "caution": "Some of these results are doubtful; see the notes after them.", "values": {"formation_energy_eV_per_atom": -1.926, "energy_above_hull_meV_per_atom": 127, "cohesive_energy_eV_per_atom": 5.31, "band_gap_eV": 0.09, "gap_is_direct": false, "least_direct_gap_eV": 0.36, "density_g_per_cm3": 4.31, "volume_Å3_per_atom": 29.06, "magnetic_order": "ferromagnetic", "kind_of_order_is_decided_in_this_method": false, "net_moment_μB_per_formula_unit": 2.0, "formation_energy_with_spin_orbit_eV_per_atom": -1.929, "band_gap_with_spin_orbit_eV": 0.0, "dimensions_of_bonding": 3, "is_polar": false, "nearest_neighbours_Å": {"U–S": 2.69, "Na–S": 2.76, "La–S": 2.87}, "neighbours": {"Na": "4 S (2 at 2.76 and 2 at 2.86 Å) [NaS₄ tetrahedron, angles 103 to 113°]", "La": "6 S (4 at 2.87 and 2 at 2.90 Å) [LaS₆ octahedron, angles 81 to 99°]", "U": "6 S (2 at 2.69 and 4 at 2.74 Å) [US₆ octahedron, angles 83 to 97°]", "S1": "2 U at 2.74 Å, 1 Na at 2.86 Å and 1 La at 2.90 Å", "S2": "1 U at 2.69 Å, 1 Na at 2.76 Å and 2 La at 2.87 Å"}, "lowest_mixture_of_other_formulas": [{"formula": "La2US5", "space_group": "Pnma", "share_of_atoms": 0.571, "formation_energy_eV_per_atom": -2.323, "structure_is_from": "the Materials Project"}, {"formula": "Na2US3", "space_group": "C2/m", "share_of_atoms": 0.429, "formation_energy_eV_per_atom": -1.694, "structure_is_from": "the Materials Project"}], "energy_above_that_mixture_meV_per_atom": 127}, "structure": {"cell": {"a": 8.196, "b": 8.403, "c": 11.815}, "sites": [["Na", "4e", 0, 0.25, 0.6229], ["La", "4a", 0, 0, 0], ["U", "4c", 0.25, 0.25, 0.25], ["S", "8h", 0, 0.0339, 0.2441], ["S", "8i", 0.2365, 0.25, 0.0224]], "relaxed_in": "r²SCAN+rVV10", "before_relaxation": {"source": "a calculated one from the Alexandria database", "space_group": "Imma", "cell": {"a": 8.15, "b": 8.483, "c": 11.911}, "sites": [["Na", "4e", 0, 0.25, 0.6237], ["La", "4a", 0, 0, 0], ["U", "4c", 0.25, 0.25, 0.25], ["S", "8h", 0, 0.0356, 0.2429], ["S", "8i", 0.2357, 0.25, 0.0246]]}}, "notes_on_the_results": {"notes": ["Through its 4 S, Na shares corners with 6 La and 6 U. Through its 6 S, La shares edges with 2 La and 4 U, and corners with 6 Na. Through its 6 S, U shares edges with 4 La and 2 U, and corners with 6 Na.", "The magnetic order is undecided, since the lowest states are too close to rank with confidence.", "The gap depends on the order: in r²SCAN+rVV10 and on the same k-points, another state, with opposed spins and no net moment, has a gap of 0.28 eV.", "The band gap is indirect, from Γ to the zone-boundary point k = (0, 0, 1). Both edges of the gap belong to the majority spin. The least direct gap within one spin lies at a point near k = (0, 0, 0.33). r²SCAN puts the filled 5f levels of uranium too high and the empty ones too low, so the real gap may be much wider than r²SCAN's. Here k is in the reciprocal axes of the conventional cell.", "With spin–orbit coupling it has no gap, as the valence and conduction bands, of both spins together, touch."]}, "run_times": {"relaxation_and_ground_state": ["The learned potential PET-OMat, first guess at the structure, which DFT may not use (14 atoms): 12 s on 4 vCPUs (AMD EPYC).", "r²SCAN+rVV10 single point (14 atoms, 3×3×3 k-mesh, spin-polarised): 44 s on 4 vCPUs (Intel Xeon).", "r²SCAN+rVV10 single point, 13 runs: from 9 s (14 atoms, 5×5×5 k-mesh, light settings) to 3.3 min (28 atoms, 108 k-points, spin-polarised) on 16 vCPUs, summing to 13 min.", "r²SCAN+rVV10 relaxation (14 atoms, 5×5×5 k-mesh, spin-polarised, 5 steps): 3.1 min on 16 vCPUs (Intel Xeon).", "r²SCAN+rVV10 relaxation (28 atoms, 30 k-points, spin-polarised, 6 steps): 36 min on 32 vCPUs (Intel Xeon).", "r²SCAN+rVV10 relaxation, with its SCF unconverged (28 atoms, 30 k-points, spin-polarised, 3 steps): 19 min on 16 vCPUs (Intel Xeon).", "r²SCAN+rVV10 single point with band energies, 3 runs (14 atoms, spin-polarised): from 22 s (72 k-points, bands at 14 k-points) to 64 s (6×6×6 k-mesh, bands at 95 k-points) on 16 vCPUs (Intel Xeon), summing to 2.1 min.", "r²SCAN+rVV10+SOC single point with band energies (14 atoms, 72 k-points, bands at 14 k-points): 58 s on 16 vCPUs (Intel Xeon).", "Together these used 29 vCPU-hours."]}}